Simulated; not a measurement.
{"material": "amorphous GeO₂", "defect": "F in place of O", "method": "These results are calculated by density functional theory, in the hybrid HSE06 unless a key names another functional. The film is modelled by 6 periodic cells, with no surface, which were chosen from 11 for a low energy and a wide gap. First the learned potential PET-MAD-S 1.6 quenched them from the melt at about 60 K/ps, with springs to keep hot anions from pairing. r²SCAN then aged each by keeping whichever of over 100 local disturbances lowered it, and r²SCAN+rVV10 relaxed it to zero stress. Plain r²SCAN then relaxed its atoms once more. Each site is a random O atom of a cell. The film only relaxes about the defect, and isn't melted or annealed with it, so an impurity that was there during growth may be bonded otherwise. Our plane-wave PAW DFT code relaxed each charge at fixed volume and spin, first in r²SCAN (500 eV) from distorted starts and from the neighbouring charges' structures, and then in HSE06 (450 eV) from the best of those, at the k-point (¼, ¼, ¼), with Γ too for the band edges. Spin–orbit coupling and zero-point motion are left out. Charged cells have Kumagai and Oba's correction, and vertical levels that of Gake et al., both in our own code, with the film's dielectric constants from perturbation theory in r²SCAN, at Γ in one to three of its cells.", "known_error": "In our tests, mostly on vacancies, H and main-group guests in oxides and nitrides, a site's thermodynamic level in HSE06 moved by 0.05 eV in VASP at the same structures (root mean square), by 0.2 in a cell four times as large, and by 0.2 with 60% more starts, which moved a mean of six sites by 0.1. Most hardly moved, and a few by 1 eV or more. Those starts moved HSE06's vertical levels by 0.4 eV, and formation energies in both HSE06 and r²SCAN by 0.2, apart from two sites in Si₃N₄. Where we compared them, HSE06's gaps of such cells lay from about 1.5 eV under measured ones (SiO₂ and AlN) to about 1 over (Nb₂O₅), so whether a level near an edge is in a real film's gap isn't settled.", "check_against_measurements": "In HSE06, eleven vertical levels in amorphous oxides were 0.9 eV from measured absorption, photoemission and detrapping energies (root mean square), which misses our bar of 0.6, though an absorption also has the attraction that these leave out. The error in a change was 1.2 eV, against 2.1 for predicting none. HSE06's thermodynamic levels in two silicate glasses failed against redox potentials in melts: under 80% of pairs were in order, and changes were worse than predicting none. A melt compensates each charge and these cells don't, and the errors follow the defect's charge, by about 1 eV for each unit.", "definitions": "A level is the Fermi level at which two relaxed charges are equal in energy, whatever barrier lies between them. A vertical level keeps the atoms of its first charge, and has no attraction between electron and hole. Each method's edges are its own highest filled and lowest empty levels of the same cell with nothing added. They can be tail states, and they and the film's own traps can lie on the miscoordinated atoms that a fast quench leaves. U is the level at which a charge gains an electron less that at which it loses one. It is given only at sites where every carrier is on or beside the defect, so its mean needn't be the difference of the mean levels. A carrier counts as spread if under about half of it lies in a sphere of 15 atoms' volume. So small a cell can't hold a shallow, hydrogen-like state. A state with no unpaired electron is spin-restricted. Each method has its own state of each charge, which is the lowest that it found, except that one with a spread carrier has to be 0.7 eV lower to count, and one with a carrier trapped elsewhere 0.5 eV. Charges that weren't tried can be lower, as the film itself can trap further carriers. A bond is any contact within 0.45 Å of the covalent radii's sum that no third atom bridges at over 80°. Formation energies have the Fermi level at the method's own valence edge, and exchange atoms with F₂ molecules and O₂ molecules. They leave out what the glass itself gained, where undoing the defect shows a gain. An atom's spin or share is that in its Voronoi cell.", "charges_tried": ["+1", "0", "−1"], "site": "2 of 6", "place_angstrom": [4.09, 4.27, 1.8], "bonds_of_the_O_that_was_there_in_r2scan": "Ge at 1.75, Ge at 1.77 Å", "the_host_cells_atoms_by_number_of_bonds_in_r2scan": {"Ge": {"4": 36}, "O": {"2": 72}}, "structure_before_relaxing_made_from_the_r2scan_host": {"lattice_angstrom": [[11.994, -0.055, -0.457], [-0.064, 13.009, -0.021], [-0.457, 0.013, 11.754]], "positions_angstrom": {"Ge1": [7.3, 2.34, 7.74], "Ge2": [1.09, 11.44, 0.11], "Ge3": [5.47, 3.15, 1.85], "Ge4": [3.83, 7.28, 7.82], "Ge5": [9.53, 8.63, 2.75], "Ge6": [8.11, 8.25, 7.25], "Ge7": [3.83, 7.45, 4.79], "Ge8": [6.72, 4.62, 4.1], "Ge9": [0.98, 6.2, 7.11], "Ge10": [3.81, 0.71, 3.23], "Ge11": [1.48, 1.6, 10.77], "Ge12": [1.47, 12.85, 5.11], "Ge13": [7.43, 9.04, 10.18], "Ge14": [3.12, 9.73, 11.31], "Ge15": [3.67, 4.79, 3.41], "Ge16": [11.74, 3.31, 0.39], "Ge17": [9.01, 2.86, 5.45], "Ge18": [10.55, 12.72, -0.31], "Ge19": [7.4, 6.18, 11.47], "Ge20": [8.37, 11.04, 0.94], "Ge21": [4.8, 7.33, 10.65], "Ge22": [1.98, 1.33, 7.74], "Ge23": [4.63, 1.23, 11.28], "Ge24": [10.37, 5.74, 1.64], "Ge25": [10.98, 8.35, 5.73], "Ge26": [3.99, 10.48, 8.29], "Ge27": [5.05, 0.28, 8.36], "Ge28": [9.55, 2.2, 9.81], "Ge29": [11.16, 3.31, 3.51], "Ge30": [7.72, 5.34, 8.5], "Ge31": [1.89, 3.65, 5.6], "Ge32": [5.19, 11.58, 1.57], "Ge33": [1.78, 9.92, 6.02], "Ge34": [0.87, 13.34, 2.28], "Ge35": [10.55, 4.41, 7.74], "Ge36": [6.94, 7.78, 4.35], "O37": [7.86, 2.24, 9.4], "O38": [2.5, 1.13, 2.12], "O39": [5.7, 6.48, 11.89], "O40": [-1.41, 2.97, 9.07], "O41": [10.24, 8.97, 4.3], "O42": [6.8, 4.12, 2.42], "O43": [7.4, 3.29, 4.96], "O44": [4.49, 12.12, 3.08], "O45": [7.03, 4.07, 7.52], "O46": [4.67, 12.85, 0.51], "O47": [6.0, 2.44, 0.37], "O48": [1.86, 9.96, -0.32], "O49": [9.89, 4.22, 6.12], "O50": [8.22, 7.65, 10.91], "O51": [9.85, 2.27, 4.05], "O52": [0.22, 9.52, 6.7], "O53": [3.33, 0.41, 8.34], "O54": [7.82, 8.27, 2.91], "O55": [1.02, 1.81, 9.09], "O56": [7.39, 8.74, 5.74], "O57": [11.37, 11.22, -0.68], "O58": [2.59, 8.61, 5.21], "O59": [0.21, 3.27, 5.37], "O60": [2.58, 3.56, 4.01], "O61": [3.15, 2.06, 10.89], "O62": [9.46, 5.46, 8.6], "O63": [4.46, 10.11, 1.01], "O64": [5.26, 8.08, 3.99], "O65": [5.27, 11.62, 7.91], "O66": [11.98, 2.78, 2.06], "O67": [0.99, 0.32, 6.7], "O68": [3.06, 6.42, 3.59], "O69": [5.6, 0.65, 9.97], "O70": [11.61, 5.08, 0.57], "O71": [0.65, 2.89, 11.63], "O72": [2.58, 10.77, 7.31], "O73": [4.51, 8.89, 7.85], "O74": [4.41, 6.71, 6.28], "O75": [2.59, 2.71, 6.87], "O76": [0.31, 13.44, 3.92], "O77": [5.04, 4.74, 4.51], "O78": [6.9, 11.31, 1.81], "O79": [9.74, 2.93, 11.39], "O80": [2.06, 7.32, 7.94], "O81": [3.62, 10.73, 9.97], "O82": [7.93, 9.41, 8.55], "O83": [9.83, 8.08, 7.01], "O84": [5.72, 8.79, 10.31], "O85": [9.55, 10.11, 1.82], "O86": [4.5, 6.4, 9.18], "O87": [2.08, 5.3, 6.12], "O88": [3.26, 7.99, 11.12], "O89": [7.21, 6.86, 7.81], "O90": [7.19, 5.08, 10.13], "O91": [11.65, 13.74, 0.64], "O92": [10.46, 4.89, 3.18], "O93": [1.53, 11.14, 4.8], "O94": [1.25, 11.67, 1.85], "O95": [-2.0, 0.58, 10.39], "O96": [11.81, 6.82, 5.54], "O97": [8.61, 1.74, 6.73], "O98": [5.07, 1.9, 3.04], "O99": [8.75, 5.49, 1.02], "O100": [12.15, 5.08, 7.77], "O101": [1.73, 12.87, -0.7], "O102": [9.11, 12.6, 0.67], "O103": [3.1, 0.61, 4.83], "O104": [7.48, 6.12, 4.56], "O105": [7.74, 10.5, 11.05], "O106": [5.89, 1.41, 7.34], "O107": [10.54, 7.45, 1.95], "F108": [4.09, 4.27, 1.8]}}, "gap_in_hse06_ev": 5.3, "gap_in_r2scan_ev": 4.03, "levels": [{"charges": "+1/0", "above_valence_edge_in_hse06_ev": 3.86, "below_conduction_edge_in_hse06_ev": 1.44, "above_valence_edge_in_r2scan_ev": 2.89, "notes_on_hse06": ["Here the spin changes on the atoms beside the F, and hardly on the F itself."]}, {"charges": "0/−1", "above_valence_edge_in_hse06_ev": 3.71, "below_conduction_edge_in_hse06_ev": 1.59, "above_valence_edge_in_r2scan_ev": 2.71, "notes_on_hse06": ["Here a carrier lies mainly on the film's atoms beyond the defect's first neighbours at charge −1, in a trap that the film has anyway or that the defect made."]}, {"charges": "+1/−1", "above_valence_edge_in_hse06_ev": 3.79, "below_conduction_edge_in_hse06_ev": 1.52, "above_valence_edge_in_r2scan_ev": 2.8, "notes_on_hse06": ["Here a carrier lies mainly on the film's atoms beyond the defect's first neighbours at charge −1, in a trap that the film has anyway or that the defect made."]}], "vertical_levels": [{"from_charge": "0", "to_charge": "+1", "above_valence_edge_in_hse06_ev": 1.5, "below_conduction_edge_in_hse06_ev": 3.8}, {"from_charge": "0", "to_charge": "−1", "above_valence_edge_in_hse06_ev": 5.6, "below_conduction_edge_in_hse06_ev": -0.29, "notes_on_hse06": ["Here it lies within the conduction band."]}], "states_in_hse06": [{"charge": "+1", "unpaired_electrons": 0, "lowest_of_the_charges_tried_at_fermi_levels": "below 3.79 eV", "formation_energy_in_hse06_ev": -3.09, "formation_energy_in_r2scan_ev": -2.21, "correction_included_in_hse06_ev": 0.28, "bonds_of_the_added_F": "Ge at 1.86, Ge at 1.95 Å", "unpaired_electrons_tried_in_either_method": [0], "starts": {"HSE06": 1, "r²SCAN": 9}, "largest_force_ev_per_angstrom": 0.019, "relaxed_positions_of_atoms_that_moved_over_0.15_angstrom": {"Ge3": [5.61, 3.03, 1.95], "Ge7": [3.87, 7.61, 4.79], "Ge15": [3.63, 4.85, 3.67], "O42": [6.7, 4.24, 2.46], "O46": [4.79, 12.96, 0.65], "O64": [5.3, 8.23, 4.02], "O68": [3.2, 6.51, 3.56], "O77": [5.03, 4.6, 4.61], "F108": [4.1, 4.27, 1.97]}}, {"charge": "0", "unpaired_electrons": 1, "carriers": "on or beside the defect", "formation_energy_in_hse06_ev": 0.77, "formation_energy_in_r2scan_ev": 0.68, "bonds_of_the_added_F": "Ge at 1.71 Å", "atoms_with_most_spin": [{"atom": "Ge3", "spin": 0.52, "from_the_added_atom_angstrom": 2.8, "bonds": "O at 1.77, O at 1.77, O at 1.81 Å"}, {"atom": "O47", "spin": 0.13, "from_the_added_atom_angstrom": 4.3, "bonds": "Ge at 1.74, Ge at 1.77 Å"}, {"atom": "O98", "spin": 0.12, "from_the_added_atom_angstrom": 3.8, "bonds": "Ge at 1.74, Ge at 1.81 Å"}, {"atom": "O42", "spin": 0.11, "from_the_added_atom_angstrom": 3.3, "bonds": "Ge at 1.74, Ge at 1.77 Å"}], "other_minima": [{"uncorrected_energy_over_this_in_hse06_ev": -0.27, "unpaired_electrons": 1, "carriers": "some trapped elsewhere in the film"}], "unpaired_electrons_tried_in_either_method": [1], "starts": {"HSE06": 2, "r²SCAN": 16}, "largest_force_ev_per_angstrom": 0.013, "relaxed_positions_of_atoms_that_moved_over_0.15_angstrom": {"Ge3": [5.45, 2.96, 1.71], "Ge7": [3.81, 7.65, 4.9], "Ge8": [6.62, 4.7, 3.88], "Ge11": [1.63, 1.63, 10.82], "Ge15": [3.44, 5.11, 3.41], "Ge17": [8.89, 2.97, 5.31], "Ge23": [4.76, 1.02, 11.28], "Ge28": [9.65, 2.15, 9.68], "Ge33": [1.67, 10.02, 6.2], "O37": [7.95, 2.15, 9.29], "O40": [-1.39, 2.85, 8.85], "O42": [6.68, 4.13, 2.24], "O43": [7.29, 3.44, 4.84], "O46": [4.64, 12.64, 0.43], "O47": [6.29, 1.99, 0.48], "O51": [9.77, 2.41, 3.91], "O55": [1.2, 1.95, 9.15], "O58": [2.66, 8.83, 5.43], "O60": [2.51, 3.75, 3.93], "O61": [3.33, 1.99, 10.99], "O62": [9.41, 5.29, 8.63], "O63": [4.52, 10.0, 1.12], "O68": [2.88, 6.71, 3.75], "O69": [5.65, 0.49, 9.91], "O71": [0.8, 2.91, 11.69], "O72": [2.42, 10.77, 7.57], "O77": [4.94, 4.96, 4.24], "O79": [9.89, 2.97, 11.21], "O81": [3.74, 10.69, 10.08], "O92": [10.58, 5.0, 3.14], "O93": [1.42, 11.2, 4.96], "O97": [8.54, 1.78, 6.53], "O104": [7.41, 6.18, 4.34], "F108": [3.5, 5.01, 1.7]}}, {"charge": "−1", "unpaired_electrons": 0, "carriers": "some trapped elsewhere in the film", "lowest_of_the_charges_tried_at_fermi_levels": "above 3.79 eV", "formation_energy_in_hse06_ev": 4.48, "formation_energy_in_r2scan_ev": 3.4, "correction_included_in_hse06_ev": 0.31, "bonds_of_the_added_F": "Ge at 1.77 Å", "shortest_new_or_shortened_unbridged_contacts_between_the_films_cations": ["Ge3–Ge15 at 2.50 Å"], "trapped_pairs": [{"what": "a pair of electrons", "mainly_on": [{"atom": "Ge3", "share": 0.24, "from_the_added_atom_angstrom": 3.2, "bonds": "O at 1.77, O at 1.78, O at 1.82, Ge at 2.50 Å"}, {"atom": "Ge15", "share": 0.14, "from_the_added_atom_angstrom": 1.8, "bonds": "F at 1.77, O at 1.79, O at 1.80, O at 1.92, Ge at 2.50 Å"}, {"atom": "O77", "share": 0.13, "from_the_added_atom_angstrom": 3.7, "bonds": "Ge at 1.73, Ge at 1.92 Å"}, {"atom": "O42", "share": 0.11, "from_the_added_atom_angstrom": 4.5, "bonds": "Ge at 1.74, Ge at 1.78 Å"}]}], "unpaired_electrons_tried_in_either_method": [0, 2], "starts": {"HSE06": 1, "r²SCAN": 20}, "largest_force_ev_per_angstrom": 0.029, "relaxed_positions_of_atoms_that_moved_over_0.15_angstrom": {"Ge3": [5.25, 3.28, 1.97], "Ge7": [3.88, 7.24, 4.76], "Ge8": [6.65, 4.76, 4.04], "Ge15": [3.54, 4.77, 3.03], "Ge17": [8.92, 2.99, 5.39], "O43": [7.31, 3.48, 5.0], "O47": [5.82, 2.57, 0.46], "O51": [9.79, 2.46, 3.98], "O58": [2.69, 8.47, 5.31], "O60": [2.77, 3.5, 4.02], "O69": [5.54, 0.8, 10.0], "O70": [11.53, 5.18, 0.48], "O77": [4.97, 5.13, 4.25], "O85": [9.55, 10.23, 1.92], "O92": [10.56, 5.05, 3.16], "F108": [2.42, 4.79, 1.65]}}]}